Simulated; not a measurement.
{"formula": "ScTiSbO6", "space_group": "P-31c", "property": "point defect", "of": {"defect": "O vacancy"}, "method": {"name": "HSE06 supercell at one k-point, with the atoms held where r²SCAN left them after a search in PBEsol, and corrected for its size", "program": "VASP 6.6.1, with our DFT code for the band gap and the permittivities, and pydefect 0.10.1 for the correction", "known_error": "Seven anion vacancies' levels were 0.5 eV from measured ones on average."}, "notes": ["Charges from +2 to 0 were calculated, in a supercell of 72 atoms whose images lie 10.2 Å apart. There, at one mean-value k-point, away from Γ, VASP relaxed six defect structures with PBEsol, and then, with r²SCAN, the best at each charge that the defect held. A relaxation stops, often at its first step in the second functional, once it is predicted to gain under 4 meV more in the first or 8 meV in the second, and that gain is counted. One that runs out of steps may have up to 50 meV left. The size correction (after Kumagai and Oba) uses a static permittivity of 27 to 28 by axis.", "VASP then ran HSE06 on three of the defect's structures and on the perfect cell, with the atoms held. Those are the states that were stable in r²SCAN or might become so, and the hybrid hasn't tested any other charge. The valence-band top is the perfect cell's highest level, moved by r²SCAN's step from its k-point to the true top, and the gap of 4.4 eV is HSE06's by our DFT code. These values leave out spin–orbit coupling, which hardly changes the ground state's gap.", "In such a compound of Ti, HSE06's gap may be too wide as well as too narrow, and the levels' depths err with it.", "The remaining notes are on the crystal's structure and ground state.", "In a wide-gap oxide of Ti, V, Nb, Ta, Mo or W, the gap in r²SCAN is typically 0 to 15% below the measured edge of absorption, by our tests."], "caution": "Some of these results are doubtful; see the notes after them.", "structure": {"cell": {"a": 5.103, "c": 9.12}, "sites": [["Sc", "2b", 0, 0, 0], ["Ti", "2c", "1/3", "2/3", 0.25], ["Sb", "2d", "2/3", "1/3", 0.25], ["O", "12i", 0.0025, 0.3497, 0.1334]], "relaxed_in": "r²SCAN", "starting_structure": "a calculated one from the Alexandria database"}, "values": {"host_band_gap_eV": 4.44, "stable_charges": [2, 0], "further_charges_may_be_stable": true, "transition_levels": [{"charges": "+2/0", "above_valence_band_eV": 2.52, "below_conduction_band_eV": 1.92}]}, "ground_state": {"method": "r²SCAN", "program": "our DFT code", "energy_above_hull_meV_per_atom": 58, "magnetic_order": "none"}, "notes_on_the_results": {"notes": ["As the Fermi level rises through the gap, the defect's charge goes from +2 to 0. (+2/0) lies 2.52 eV above the valence-band top and 1.92 eV below the conduction-band bottom. It takes more than one electron at once (negative U), and there the charge +1 lies 0.24 eV higher. No negative state was found to be stable in the gap.", "Counting from the valence-band top, the study from r²SCAN's energies, in the same gap, has (+2/0) at 2.40 eV.", "At a charge of +2, its nearest Ti (at first 1.97 Å away) moves about 0.3 Å outwards, its nearest Sb (at first 1.98 Å away) moves about 0.3 Å outwards, and its nearest Sc (at first 2.15 Å away) moves about 0.3 Å outwards. At a charge of 0, its nearest Ti (at first 1.97 Å away) moves about 0.3 Å outwards, its nearest Sb (at first 1.98 Å away) moves about 0.25 Å inwards, and its nearest Sc (at first 2.15 Å away) moves about 0.25 Å outwards.", "No run was made at a negative charge, since the search stops where PBEsol shows no level of the defect's own for more electrons, so such a state isn't ruled out."]}, "run_times": {"this_property": ["Our DFT code, r²SCAN single point (18 atoms, 48 k-points): 11 s on 4 vCPUs (Intel Xeon).", "Our DFT code, HSE06 single point with band energies (18 atoms, 32 k-points, bands at 1 k-point): 31 s on 16 vCPUs (Intel Xeon).", "Our DFT code, r²SCAN single point with band energies (18 atoms, 144 k-points, bands at 4 k-points): 23 s on 4 vCPUs (Intel Xeon).", "Our DFT code, r²SCAN DFPT Γ-point phonons, permittivity and Born charges with their ground state (18 atoms, 48 k-points, further k-points of its own for the field's response): 26 s on 16 vCPUs (AMD EPYC).", "pydefect, finite-size charge corrections, 8 runs: 2 to 3 s each on 4 vCPUs (AMD EPYC), summing to 19 s.", "Its runs, timed or not, include those on the perfect crystal, and the semilocal search for the defect's structures."]}}